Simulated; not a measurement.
{"formula": "HfCrGa5", "space_group": "P4/mmm", "property": "magnetic ground state among collinear orders", "method": {"name": "r²SCAN", "program": "dft", "known_error": "On metals of V to Ni other than oxides and halides in our tests, it told rightly whether a magnet has a net moment or is an antiferromagnet in 82 of 96, made strong magnets' net moments 14% too large on average, and gave moments to 13 of 22 that have no magnetic order. Its competing phases and elements may have used any of our builds. Put on one zero, their energies agreed within 0.13 meV per atom in nine of ten, but about one magnetic run in fifty ended in another state."}, "notes": ["The moments are spins alone, and a site's is that within a sphere whose radius is about 0.4 of its atom's shortest bond.", "A label such as Ga2 counts that element's sites, in the structure's order.", "The values with spin–orbit coupling rest on a further run, with no atom moved and the spins started along c. All the others leave it out.", "r²SCAN puts the magnetic metals Cr, Fe and Co too low in energy beside many of their compounds, so one that has been made can seem unstable, most of all where that element is among its competing phases.", "Plain r²SCAN's moments in the antiferromagnetic metals that we tested were about right where the measured ones are large, but 1 to 2 μB too high where those are about 2 μB or less. Plain r²SCAN also gives moments, small or large, to many metals that have no magnetic order."], "caution": "Some of these results are doubtful; see the notes after them.", "structure": {"cell": {"a": 4.051, "c": 7.127}, "sites": [["Hf", "1a", 0, 0, 0], ["Cr", "1b", 0, 0, 0.5], ["Ga", "1c", 0.5, 0.5, 0], ["Ga", "4i", 0, 0.5, 0.2894]], "relaxed_in": "r²SCAN", "starting_structure": "a guess, made by putting other elements into a known structure and scaling its cell"}, "values": {"magnetic_order": "antiferromagnetic", "kind_of_order_is_decided_in_this_method": true, "net_moment_μB_per_formula_unit": 0.0, "site_moments_μB": {"Cr": [2.62, -2.62], "Ga2": [0.04, -0.04]}, "with_spin_orbit": {"sizes_of_spin_moments_μB": {"Cr": 2.6}}, "without_it_on_the_same_k_points": {"sizes_of_spin_moments_μB": {"Cr": 2.6}}, "list_of_orders": [{"order": "parallel spins", "energy_meV_per_magnetic_atom": 0}, {"order": "spins opposed in none of the Cr–Cr pairs at 4.10 Å and half at 6.96 Å", "energy_meV_per_magnetic_atom": 5.9}, {"order": "the ground state's order (spins opposed in none of the Cr–Cr pairs at 4.10 Å and all at 6.96 Å)", "energy_meV_per_magnetic_atom": 16.8}, {"order": "spins opposed in half of the Cr–Cr pairs at 4.10 Å and none at 6.96 Å", "energy_meV_per_magnetic_atom": 142}, {"order": "spins opposed in all of the Cr–Cr pairs at 4.10 Å and none at 6.96 Å", "energy_meV_per_magnetic_atom": 266}]}, "ground_state": {"method": "r²SCAN", "program": "dft", "energy_above_hull_meV_per_atom": 57}, "notes_on_the_results": {"notes": ["By their coarse meshes of k-points, the list's energies can be several meV off.", "Spins are parallel out to 5.73 Å, and opposed in all of the Cr–Cr pairs at 7.13 Å and in none at 8.10 Å. The spins form alternating (001) layers, 7.1 Å apart.", "This is the lowest state found from 12 collinear starts. The list's distances and energies, per Cr, are from rougher runs with fewer k-points, on the structure relaxed from parallel spins. With the two compared states relaxed and with the full k-points, this state lies 6.9 meV per Cr below parallel spins. The list leaves out further states, from +213 up.", "This order ends lower than in the list, after a relaxation that strains the crystal by up to 2.4%."]}}